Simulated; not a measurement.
{"material": "P6₃/mmc Hf₂S(0001) on Pm-3m LaSn₃(111)", "family": "joints between two conductors", "design": {"substrate": "LaSn3", "film": "Hf2S", "fit": 1}, "method": "One abrupt interface between two stoichiometric slabs in vacuum, at 0 K, with the film strained to the substrate. Indices are on the axes of each space group's standard setting. Each crystal was relaxed beforehand in r²SCAN+rVV10 in VASP. The learned potential PET-MAD ranked its faces and endings, and with D3 chose the arrangement, and but for magnetic metals and some other magnets set the film's thinning and inner displacements and each slab's far face, which DFT holds as they are. r²SCAN+rVV10 in our DFT code (PAW, 480 eV, dipole correction) relaxed up to 6 Å on each side of the interface, and the same atoms of each slab alone, for up to three pairs of endings. The values are those of the pair with the highest work of separation less the cost of its two cuts, which is the potential's less what the bare slabs gain in DFT.", "check_against_measurements": {"summary": "The works were compared with published values for 30 pairs. The 6 pairs of solid elements, whose values rest on estimated surface energies, were 0.27 J/m² off (root mean square), but the 24 of a metal on a carbide, nitride or boride, mostly measured as liquid drops and then raised by 28% (the median by which the solid metals' calculated surface energies exceed their liquids' measured surface tensions), were 1.3 J/m² too high on average, and their differences hardly beat predicting none (1.15 against 1.26 J/m²). The work functions of 41 faces, nearly all of elements, were 0.31 eV off, and 0.11 eV too low on average. Works between other compounds, and the distance, are unchecked. About a fifth of the library was added after this comparison: most of its magnets, ordered alloys and semimetals, every crystal of over 24 atoms, and those with Pr, Nd or a noble gas.", "properties": {"work of separation": {"bar": "missed, with an error in a change of 1.18 J/m², against a bar of 0.45 and 1.44 for predicting no change", "least_change_taken_as_resolved": "1.45 J/m²"}, "contact potential": {"bar": "missed, with an error in a change of 0.41 eV, against a bar of 0.30 and 0.82 for predicting no change", "least_change_taken_as_resolved": "0.45 eV"}}}, "warnings": ["Nothing tests how far the two crystals would react in time, or whether this interface could be grown. Other faces, endings or oxygen contents can give very different values."], "substrate": {"formula": "LaSn3", "space_group": "Pm-3m", "lattice_lengths_A": [4.781, 4.781, 4.781], "face": "(111)", "cells_in_the_ending": 1, "outer_planes_before_relaxing": "LaSn₃, LaSn₃ at 2.8 Å", "on_the_relaxed_bare_face": "each element's outermost atom lies at a depth of 0.0 Å for Sn and 0.2 Å for La", "bare_work_function_eV": 3.71}, "film": {"formula": "Hf2S", "space_group": "P6_3/mmc", "lattice_lengths_A": [3.366, 3.366, 11.71], "face": "(0001)", "cells_in_the_ending": 1, "outer_planes_before_relaxing": "Hf, Hf at 2.3 Å", "on_the_relaxed_bare_face": "each element's outermost atom lies at a depth of 0.0 Å for Hf and 4.1 Å for S", "note": "The lattice lengths are the unstrained crystal's, and the bare levels the strained film's.", "bare_work_function_eV": 4.47}, "fit": "4 cells of Hf₂S(0001) on 1 of LaSn₃(111), with [2-1-10] along [10-1], in 39.6 Å² and 44 atoms; the film is strained by +0.4% and +0.4% in the plane and −0.4% along its normal", "values": {"work_of_separation_J_per_m2": 2.89, "shortest_distance_across_A": 3.09, "contact_potential_eV": 0.76}, "standard_errors": {}, "definitions": {"work_of_separation_J_per_m2": "The energy to part the interface into two relaxed slabs, with the film still strained.", "shortest_distance_across_A": "The shortest distance between an atom of the substrate and one of the film.", "contact_potential_eV": "The film's work function less the substrate's, on the bare faces that join."}, "search": ["the learned potential PET-MAD, with D3's dispersion, relaxed 32 placings of 2 pairs of endings, and has a work of separation of 2.99 J/m² for this one", "LaSn₃ ends, before relaxing and in one cell of its face, in LaSn₃, LaSn₃ at 2.8 Å", "Hf₂S ends, before relaxing and in one cell of its face, in Hf, Hf at 2.3 Å"], "other_endings": [], "bonding": "shortest distance across 3.09 Å (Hf–Sn, the film's atom first); contacts within 1.17 times their covalent radii and 0.7 Å of both atoms' shortest: Hf–Sn 22.7 per nm² at 3.09–3.12 Å, Hf–La 7.6 per nm² at 3.59–3.60 Å", "structure": {"cell_A": [[6.762, 0.0, 0.0], [-3.381, 5.856, 0.0], [0.0, 0.0, 38.4]], "symbols": "La Sn Sn Sn La Sn Sn Sn La Sn Sn Sn La Sn Sn Sn La Sn Sn Sn S Hf Hf S Hf Hf S Hf Hf S Hf Hf S Hf Hf S Hf Hf S Hf Hf S Hf Hf", "substrate_atoms": 20, "positions_from_the_learned_potential_A": [[-0.0, 3.91, 7.65], [4.91, 1.07, 7.48], [3.38, 3.72, 7.48], [1.84, 1.07, 7.47], [3.37, 5.86, 10.28], [1.75, 2.89, 10.2], [3.38, 0.09, 10.19], [5.0, 2.89, 10.2], [3.38, 1.95, 12.95], [-1.69, 4.88, 12.95], [0.0, 1.95, 12.95], [1.69, 4.88, 12.95], [0.01, 3.91, 15.79], [5.03, 1.01, 15.6], [3.39, 3.85, 15.59], [1.74, 1.01, 15.59], [-3.37, 5.85, 18.08], [1.62, 2.97, 18.71], [0.01, 5.73, 18.72], [-1.59, 2.98, 18.72], [5.07, 2.92, 30.93], [0.0, 1.94, 29.41], [5.08, 0.97, 27.0], [5.07, 2.92, 25.23], [5.07, 0.97, 23.47], [0.01, 1.9, 21.14], [1.69, 2.92, 30.93], [3.39, 1.94, 29.41], [1.69, 0.97, 27.0], [1.7, 2.92, 25.23], [1.71, 0.97, 23.47], [3.39, 1.94, 21.03], [3.38, 5.84, 30.93], [-1.69, 4.87, 29.41], [3.38, 3.89, 27.0], [3.38, 5.85, 25.22], [3.39, 3.88, 23.47], [-1.72, 4.9, 21.15], [0.0, 5.84, 30.93], [1.7, 4.87, 29.41], [0.0, 3.89, 27.0], [0.0, 5.85, 25.23], [0.01, 3.9, 23.48], [1.74, 4.9, 21.15]], "relaxed_positions_A": [[-0.0, 3.91, 7.65], [4.91, 1.07, 7.48], [3.38, 3.72, 7.48], [1.84, 1.07, 7.47], [3.37, 5.86, 10.28], [1.75, 2.89, 10.2], [3.38, 0.09, 10.19], [5.0, 2.89, 10.2], [3.38, 1.95, 12.95], [-1.69, 4.88, 12.95], [0.0, 1.95, 12.95], [1.69, 4.88, 12.95], [-0.03, 3.92, 15.77], [5.06, 0.98, 15.64], [3.35, 3.89, 15.63], [1.68, 1.01, 15.63], [-3.37, 5.85, 18.18], [1.59, 2.99, 18.77], [0.01, 5.76, 18.76], [-1.61, 2.97, 18.76], [5.07, 2.92, 30.97], [-0.0, 1.95, 29.45], [5.07, 0.98, 27.04], [5.07, 2.93, 25.3], [5.05, 0.99, 23.54], [-0.01, 1.92, 21.23], [1.68, 2.92, 30.97], [3.38, 1.95, 29.45], [1.69, 0.98, 27.04], [1.69, 2.92, 25.29], [1.7, 0.98, 23.54], [3.36, 1.96, 21.08], [3.37, 5.85, 30.97], [-1.69, 4.88, 29.45], [3.38, 3.9, 27.04], [3.38, 5.86, 25.29], [3.38, 3.89, 23.54], [-1.71, 4.89, 21.22], [-0.01, 5.85, 30.97], [1.69, 4.88, 29.45], [-0.0, 3.9, 27.04], [-0.0, 5.86, 25.3], [-0.0, 3.9, 23.56], [1.71, 4.9, 21.23]], "largest_force_eV_per_A": 0.043}, "run_times": ["structure search with the learned potential PET-MAD and D3 (44 atoms): 94 s on 16 vCPUs (AMD EPYC).", "r²SCAN+rVV10 relaxation of a slab in our DFT code, 3 runs (20 to 44 atoms): 61 to 177 s each on 16 vCPUs (AMD EPYC, Intel Xeon).", "r²SCAN+rVV10 single point of a slab in our DFT code, 3 runs (20 to 44 atoms): 104 to 176 s each on 16 vCPUs (Intel Xeon)."]}